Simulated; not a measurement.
{"formula": "Ba2Pd6AuSb", "space_group": "C2/m", "property": "orbital make-up of the electronic states", "method": {"name": "r²SCAN, with Löwdin's projections of the states", "program": "our DFT code", "known_error": "In our tests on 61 crystals, our DFT code and VASP agreed within 0.05 eV on a centre and 1 point on a share nine times in ten, but another choice of orbitals often changes a share by 10 to 60% of itself, and typically moves a centre by 0.1 eV, or by 0.3 for an early metal's d and 0.7 for a metal's p."}, "notes": ["Our DFT code projects the states on free atoms' orbitals, made orthogonal by Löwdin's method, and our own script averages over energy, so counts and shares are approximate.", "A shell's centre is the mean energy of the middle 80% of its filled states, over all its element's atoms, and its marks are the means around their 10% and 90% points. Its count includes its share of the bonds, so a formally empty shell has one too.", "Energies are from the Fermi level, and states are counted down to −12 eV, or −17 for Ba 5p, Sb 5s and Sb 5p. A shell may have gaps between its marks, so its centre is a mean and needn't be a level. Weight in a distant band can pull a mark far out, and the centre too.", "Densities of states are of both spins, and are converged to about 5%, except beside narrow peaks and in dips. Those at the Fermi level are averaged over about 0.1 eV, so beside a steep edge they take in its tail.", "The rest of the states lies in shells that aren't named, such as most elements' outer s, or in no orbital, as between the atoms. Most metals' empty p shells aren't projected on, so their neighbours' counts and shares take in part of that weight.", "The empty d shell of Ba is projected on for the shares, and not for the counts.", "The d shell of Ba is wide enough to take in part of the neighbours' states, so its weight at the Fermi level can be too high.", "These states are calculated without spin–orbit coupling, which would split Au 5d, Ba 5p and Sb 5p."], "structure": {"cell": {"a": 12.654, "b": 5.586, "c": 8.992, "beta": 133.03}, "sites": [["Ba", "4i", 0.2674, 0, 0.8081], ["Pd", "4i", 0.2483, 0, 0.4025], ["Pd", "8j", 0.0153, 0.2412, 0.2771], ["Au", "2a", 0, 0, 0], ["Sb", "2d", 0, 0.5, 0.5]], "relaxed_in": "r²SCAN", "starting_structure": "a calculated one from the Alexandria database"}, "values": {"filled_shells": {"Ba 5p": {"electrons_per_atom": 6.0, "centre_eV": -13.46, "lower_mark_eV": -13.6, "upper_mark_eV": -13.2}, "Pd 4d": {"electrons_per_atom": 9.5, "centre_eV": -2.54, "lower_mark_eV": -4.3, "upper_mark_eV": -1.2}, "Au 5d": {"electrons_per_atom": 9.7, "centre_eV": -4.26, "lower_mark_eV": -5.3, "upper_mark_eV": -2.2}, "Sb 5s": {"electrons_per_atom": 1.6, "centre_eV": -10.18, "lower_mark_eV": -10.5, "upper_mark_eV": -4.8}, "Sb 5p": {"electrons_per_atom": 3.5, "centre_eV": -3.65, "lower_mark_eV": -5.8, "upper_mark_eV": -0.7}}, "states_at_the_fermi_level_per_eV_per_atom": 0.33, "mean_states_per_eV_per_atom_in_ranges_from_the_fermi_level": {"−1.5 to 0 eV": 0.82, "−0.3 to 0 eV": 0.36, "0 to 0.3 eV": 0.38, "0 to 1.5 eV": 0.36}, "shares_at_the_fermi_level_percent": {"Pd 4d": 39, "Sb 5p": 19, "Ba 5d": 9, "Au 5d": 2, "Sb 5s": 1, "the rest": 29}, "states_at_the_fermi_level_per_eV_per_atom_of_its_element": {"Ba 5d": 0.16, "Pd 4d": 0.22, "Au 5d": 0.079, "Sb 5s": 0.043, "Sb 5p": 0.62}}, "ground_state": {"method": "r²SCAN", "program": "our DFT code", "energy_above_hull_meV_per_atom": 42, "magnetic_order": "none"}, "notes_on_the_results": {"notes": ["Within 1.5 eV of the Fermi level the density of states, per eV and atom and averaged over about 0.1 eV, is highest (2.22) at the lower end of that range. Within 1.5 eV of the Fermi level it is lowest (0.25) at +0.60 eV."]}, "run_times": {"this_property": ["Our DFT code, r²SCAN single point with density of states, 2 runs (10 atoms, 8×8×8 k-mesh, 14×14×14 k-mesh for the density of states): 84 s to 2.2 min each on 16 vCPUs.", "Of these, the runs added for the analysis of the shells (methods run: r²SCAN) used 22 vCPU-minutes.", "Of these, the runs added for the analysis of the Fermi level (methods run: r²SCAN) used 35 vCPU-minutes.", "A calculation may also rest on runs that weren't added for it."]}}